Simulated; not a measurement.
{"material": "a (101) superlattice of rutile TiO₂ and SnO₂, with 3 and 1 planes of cations in turn, stress-free", "wanted": "its energy against competing phases", "series": ["a (hkl) superlattice of rutile TiO₂ and SnO₂, with 3 and 1 planes of cations in turn, stress-free: the layers' plane changes", "a (101) superlattice of rutile TiO₂ and SnO₂, stress-free: the number of planes of each changes", "a (101) superlattice of rutile TiO₂ and another oxide, with 3 and 1 planes of cations in turn, stress-free: that oxide changes"], "method": "Plane-wave PAW DFT in VASP 6.6.1 (a patched build, r10), at 0 K and without spin, in a neutral periodic cell, Ti₁₂Sn₄O₃₂. It has a cutoff of 600 eV, mostly the GW potentials, a correction for Pulay stress, and 32 k-points, moved a quarter of a step off Γ. The learned potential PET-MAD searched for distortions from 34 shaken starts, and PBEsol relaxed its lowest minimum. Each functional relaxed the atoms and the lattice itself, and went on downhill wherever a vibration at Γ was unstable, alone or with a strain, whose stiffness was taken from the learned potential. So only distortions with this cell's period were tried. Each other phase has its own search and relaxations, in a cell and on a k-mesh of its own. HSE06's energies are for the r²SCAN+rVV10 structures, as PBEsol's on a fine k-mesh plus the hybrid's change from it on a coarse one.", "definitions": "A formula unit is that of the undoped host, TiO₂, with its share of any added or missing atoms. Energies have no zero-point or thermal part, and no surfaces. A cell's framework is the bonds of the cations on Ti's sites, up to 1.3 times each one's mean length. The cell counts as its phase while it keeps most of the ideal framework's bonds, gains few others, and keeps roughly its shape, so it may be tilted, distorted, or rebuilt around a dopant. Coordinations are Hoppe's effective ones. Other compounds of these elements, which weren't tried, may lie lower.", "known_errors": ["Against measurements, where the first method is judged by marks that were set beforehand.", "The enthalpy from undoped rutile to anatase, brookite and α-PbO₂-type TiO₂, in r²SCAN+rVV10, PBEsol, the LDA and HSE06: 3 changes are off by 169%, 287%, 240% and 305% of their mean size (mark 50%); the sign is right in 0, 0, 0 and 0 of 3 (mark 100%). That misses.", "No superlattice has a check against measurements.", "No energy of splitting has a check against measurements.", "In four cases, finer k-meshes moved these energies by up to 1.5 meV per formula unit (6% of that difference), and HSE06's by up to 4 meV (1% of that one).", "The learned potential slightly favours polar forms. Of the first 135 cells that were searched again from another seed, two ended lower, by 1 and 4 meV per formula unit. "], "a_formula_unit_could_split_into": {"rutile TiO₂": 0.75, "rutile SnO₂": 0.25}, "its energy over the compounds into which it could split, in meV per formula unit": {"r²SCAN+rVV10": 55.5, "PBEsol": 56.6, "LDA": 64.3, "HSE06": 54.3, "methods_agree_on_the_sign": "yes"}, "each_phase_in_r²SCAN+rVV10": {"rutile": {"space_group": "Pc", "a_b_c_A": [4.625, 4.635, 3.025], "volume_per_formula_unit_A3": 32.42, "mean_bond_A_and_coordination": {"Ti": [1.954, 5.8], "Sn": [2.045, 6.0]}, "framework's_bonds": {"ideal": 96, "lost": 0, "new": 0}, "largest_shift_from_an_ideal_site_A": 0.16, "HSE06_gap_eV": 3.6}, "rutile TiO₂": {"space_group": "P4_2/mnm", "a_b_c_A": [4.584, 4.584, 2.951], "volume_per_formula_unit_A3": 31.0, "mean_bond_A_and_coordination": {"Ti": [1.954, 6.0]}, "framework's_bonds": {"ideal": 48, "lost": 0, "new": 0}, "largest_shift_from_an_ideal_site_A": 0.0, "HSE06_gap_eV": 3.4}, "rutile SnO₂": {"space_group": "P4_2/mnm", "a_b_c_A": [4.747, 4.747, 3.201], "volume_per_formula_unit_A3": 36.07, "mean_bond_A_and_coordination": {"Sn": [2.061, 6.0]}, "framework's_bonds": {"ideal": 48, "lost": 0, "new": 0}, "largest_shift_from_an_ideal_site_A": 0.01, "HSE06_gap_eV": 2.91}}, "run_times": ["a search with the learned potential PET-MAD, 3 runs (24 to 48 atoms): 56 to 186 s each on 16 vCPUs (AMD EPYC).", "PBEsol relaxation in VASP, 2 runs (48 atoms): 2,854 to 3,699 s each on 32 vCPUs (AMD EPYC).", "PBEsol forces on displaced atoms in VASP, 39 runs (48 atoms): 1,666 to 4,048 s each on 32 vCPUs (AMD EPYC, Intel Xeon).", "a relaxation in VASP, with no result as it passed its time limit: 7,204 s on 32 vCPUs (AMD EPYC).", "r²SCAN+rVV10 relaxation in VASP, 3 runs (48 atoms): 4,751 to 6,420 s each on 32 vCPUs (AMD EPYC).", "PBEsol permittivity and Born charges by perturbation theory in VASP, 2 runs (48 atoms): 17,288 to 21,312 s each on 32 vCPUs (AMD EPYC, Intel Xeon).", "r²SCAN+rVV10 forces on displaced atoms in VASP, 12 runs (48 atoms): 2,652 to 4,939 s each on 32 vCPUs (AMD EPYC, Intel Xeon).", "a relaxation under constant forces in VASP, with no result as it passed its time limit, 3 runs: 7,204 s each on 32 vCPUs (AMD EPYC).", "r²SCAN+rVV10 relaxation under constant forces in VASP, 4 runs (48 atoms): 6,820 to 10,900 s each on 32 vCPUs (AMD EPYC).", "r²SCAN+rVV10 levels on a fine mesh in VASP (48 atoms): 823 s on 32 vCPUs (Intel Xeon).", "PBEsol relaxation under constant forces in VASP, 2 runs (48 atoms): 2,598 to 2,662 s each on 32 vCPUs (AMD EPYC, Intel Xeon).", "PBEsol levels on a fine mesh in VASP, 2 runs (48 atoms): 312 to 744 s each on 32 vCPUs (AMD EPYC, Intel Xeon).", "LDA relaxation in VASP, 2 runs (48 atoms): 4,198 to 5,215 s each on 32 vCPUs (AMD EPYC).", "LDA forces on displaced atoms in VASP, 8 runs (48 atoms): 2,105 to 2,881 s each on 32 vCPUs (AMD EPYC, Intel Xeon).", "LDA permittivity and Born charges by perturbation theory in VASP (48 atoms): 18,378 s on 32 vCPUs (AMD EPYC).", "LDA relaxation under constant forces in VASP (48 atoms): 2,309 s on 32 vCPUs (AMD EPYC).", "LDA levels on a fine mesh in VASP (48 atoms): 426 s on 32 vCPUs (AMD EPYC).", "HSE06 single point in VASP, 3 runs (24 to 48 atoms): 648 to 1,817 s each on 32 vCPUs (AMD EPYC, Intel Xeon).", "dielectric-dependent hybrid single point in VASP (48 atoms): 1,765 s on 32 vCPUs (AMD EPYC).", "PBEsol relaxation in VASP, 6 runs (24 atoms): 154 to 585 s each on 16 vCPUs (AMD EPYC, Intel Xeon).", "PBEsol forces on displaced atoms in VASP, 9 runs (24 atoms): 512 to 931 s each on 16 vCPUs (AMD EPYC, Intel Xeon).", "r²SCAN+rVV10 relaxation in VASP, 3 runs (24 atoms): 811 to 1,492 s each on 16 vCPUs (AMD EPYC).", "PBEsol permittivity and Born charges by perturbation theory in VASP, 2 runs (24 atoms): 1,226 to 1,533 s each on 16 vCPUs (AMD EPYC).", "r²SCAN+rVV10 forces on displaced atoms in VASP, 4 runs (24 atoms): 730 to 854 s each on 16 vCPUs (Intel Xeon).", "LDA relaxation in VASP, 2 runs (24 atoms): 320 to 877 s each on 16 vCPUs (AMD EPYC).", "LDA forces on displaced atoms in VASP, 2 runs (24 atoms): 286 to 532 s each on 16 vCPUs (AMD EPYC, Intel Xeon).", "PBEsol levels on a fine mesh in VASP, 2 runs (24 atoms): 229 to 295 s each on 16 vCPUs (AMD EPYC, Intel Xeon)."]}